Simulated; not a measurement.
{"formula": "SrRu2BP", "space_group": "I4mm", "property": "orbital make-up of the electronic states", "method": {"name": "r²SCAN, with Löwdin's projections of the states", "program": "our DFT code", "known_error": "In our tests on 61 crystals, our DFT code and VASP agreed within 0.05 eV on a centre and 1 point on a share nine times in ten, but another choice of orbitals often changes a share by 10 to 60% of itself, and typically moves a centre by 0.1 eV, or by 0.3 for an early metal's d and 0.7 for a metal's p."}, "notes": ["Our DFT code projects the states on free atoms' orbitals, made orthogonal by Löwdin's method, and our own script averages over energy, so counts and shares are approximate.", "A shell's centre is the mean energy of the middle 80% of its filled states, over all its element's atoms, and its marks are the means around their 10% and 90% points. Its count includes its share of the bonds, so a formally empty shell has one too.", "Energies are from the Fermi level, and states are counted down to −12 eV, or −17 for B 2p and P 3p. A shell may have gaps between its marks, so its centre is a mean and needn't be a level. Weight in a distant band can pull a mark far out, and the centre too.", "Densities of states are of both spins, and are converged to about 5%, except beside narrow peaks and in dips. Those at the Fermi level are averaged over about 0.1 eV, so beside a steep edge they take in its tail.", "The rest of the states lies in shells that aren't named, such as most elements' outer s, or in no orbital, as between the atoms. Most metals' empty p shells aren't projected on, so their neighbours' counts and shares take in part of that weight.", "The empty d shell of Sr is projected on for the shares, and not for the counts.", "The d shell of Sr is wide enough to take in part of the neighbours' states, so its weight at the Fermi level can be too high."], "values": {"filled_shells": {"Ru 4d": {"electrons_per_atom": 7.5, "centre_eV": -2.97, "lower_mark_eV": -6.0, "upper_mark_eV": -0.9}, "B 2p": {"electrons_per_atom": 2.4, "centre_eV": -3.49, "lower_mark_eV": -5.4, "upper_mark_eV": -1.9}, "P 3p": {"electrons_per_atom": 3.6, "centre_eV": -4.62, "lower_mark_eV": -6.0, "upper_mark_eV": -1.7}}, "states_at_the_fermi_level_per_eV_per_atom": 0.22, "mean_states_per_eV_per_atom_in_ranges_from_the_fermi_level": {"−1.5 to 0 eV": 0.55, "−0.3 to 0 eV": 0.18, "0 to 0.3 eV": 0.33, "0 to 1.5 eV": 0.36}, "shares_at_the_fermi_level_percent": {"Ru 4d": 51, "Sr 4d": 21, "P 3p": 11, "B 2p": 9, "the rest": 8}, "states_at_the_fermi_level_per_eV_per_atom_of_its_element": {"Sr 4d": 0.23, "Ru 4d": 0.27, "B 2p": 0.097, "P 3p": 0.12}}, "structure": {"cell": {"a": 4.021, "c": 10.746}, "sites": [["Sr", "2a", 0, 0, 0], ["Ru", "4b", 0, 0.5, 0.2416], ["B", "2a", 0, 0, 0.6781], ["P", "2a", 0, 0, 0.3416]], "relaxed_in": "r²SCAN", "starting_structure": "a calculated one from the Open Quantum Materials Database"}, "ground_state": {"method": "r²SCAN", "program": "our DFT code", "energy_above_hull_meV_per_atom": 0, "magnetic_order": "none"}, "notes_on_the_results": {"notes": ["Within 1.5 eV of the Fermi level the density of states, per eV and atom and averaged over about 0.1 eV, is highest (1.08) at −0.85 eV. It stays above half of that from −2.68 to −0.63 eV, which reaches beyond those 1.5 eV. Within 1.5 eV of the Fermi level it is lowest (0.17) at −0.30 eV."]}, "run_times": {"this_property": ["Our DFT code, r²SCAN single point with density of states, 2 runs (5 atoms, 10×10×10 k-mesh, 17×17×17 k-mesh for the density of states): 36 to 45 s each on 4 vCPUs (AMD EPYC).", "Of these, the runs added for the analysis of the shells (methods run: r²SCAN) used 3.0 vCPU-minutes.", "Of these, the runs added for the analysis of the Fermi level (methods run: r²SCAN) used 2.4 vCPU-minutes.", "A calculation may also rest on runs that weren't added for it."]}}